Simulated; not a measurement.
{"formula": "Rb2ZnSe2", "space_group": "Ibam", "property": "relaxed structure and formation energy", "method": {"name": "r²SCAN+rVV10", "program": "dft"}, "notes": ["A learned potential took the relaxation's first steps, and DFT finished it. No distortion of lower symmetry was looked for, except any that an order of spins or orbitals brings, so the crystal may be unstable against one.", "The hull is built from a list of measured and predicted phases of these elements, in the same method. Most of those were relaxed by a learned potential and then loosely by DFT, which in a few left the potential's cell as it was.", "The formation energy is relative to bcc Rb, hcp Zn and trigonal Se.", "Our list of phases has no other structure of this formula, so none was compared.", "The gap in r²SCAN+rVV10 is typically 20 to 30% too narrow, by our tests."], "values": {"formation_energy_eV_per_atom": -1.223, "energy_above_hull_meV_per_atom": 0, "cohesive_energy_eV_per_atom": 2.97, "band_gap_eV": 2.66, "gap_is_direct": false, "least_direct_gap_eV": 2.69, "density_g_per_cm3": 4.16, "volume_Å3_per_atom": 31.5, "magnetic_order": "none", "dimensions_of_bonding": 3, "is_polar": false, "nearest_neighbours_Å": {"Zn–Se": 2.5, "Rb–Se": 3.46}, "neighbours": {"Rb": "6 Se at 3.46 to 3.68 Å and 2 Zn at 3.47 Å", "Zn": "4 Se at 2.50 Å [ZnSe₄ tetrahedron, angles 99 to 117°]", "Se": "2 Zn at 2.50 Å (81° apart) and 6 Rb at 3.46 to 3.68 Å"}, "shortest_distances_of_other_pairs_Å": {"Zn–Zn": 3.26}, "lowest_mixture_of_other_formulas": [{"formula": "Rb6ZnSe4", "space_group": "P6_3mc", "share_of_atoms": 0.55, "formation_energy_eV_per_atom": -1.257, "structure_is_by_analogy": true}, {"formula": "Rb2Zn3Se4", "space_group": "Ibam", "share_of_atoms": 0.45, "formation_energy_eV_per_atom": -1.075, "structure_is_by_analogy": true}], "energy_above_that_mixture_meV_per_atom": -48}, "structure": {"cell": {"a": 7.098, "b": 13.625, "c": 6.515}, "sites": [["Rb", "8j", 0.1713, 0.3548, 0], ["Zn", "4a", 0, 0, 0.25], ["Se", "8j", 0.1834, 0.1008, 0]], "relaxed_in": "r²SCAN+rVV10", "before_relaxation": {"source": "a calculated one, made by putting other elements into a structure from the Materials Project or the Crystallography Open Database and relaxing it with the learned potential PET-OMat", "space_group": "Ibam", "cell": {"a": 7.261, "b": 13.875, "c": 6.672}, "sites": [["Rb", "8j", 0.1741, 0.3558, 0], ["Zn", "4a", 0, 0, 0.25], ["Se", "8j", 0.1812, 0.1, 0]]}}, "notes_on_the_results": {"notes": ["Through its 4 Se, Zn shares edges with 2 Zn. That count leaves out Rb.", "The relaxed crystal is itself among the listed phases, one built by analogy with a form of K₂ZnSe₂.", "No moments survive from a start with parallel spins.", "The band gap is indirect, from a point near k = (0, 0, 0.25) to Γ. At their nearest, the two edges' k-points lie 0.24 Å⁻¹ apart. The least direct gap lies at Γ. Here k is in the reciprocal axes of the conventional cell."], "on_the_method": {"known_error": "On compounds with a large volume per atom in our tests, it missed measured formation enthalpies by 0.06 eV per atom and volumes by 1.7% on average. Its competing phases and elements may have used any of our builds. Put on one zero, their energies agreed within 0.13 meV per atom in nine of ten, but about one magnetic run in fifty ended in another state."}}, "run_times": {"relaxation_and_ground_state": ["The learned potential PET-MAD, first guess at the structure, which DFT may not use (10 atoms): 21 s on 4 vCPUs (AMD EPYC).", "r²SCAN+rVV10 single point, 2 runs (10 atoms): 15 s (32 k-points, spin-polarised) and 21 s (128 k-points) on 4 vCPUs (Intel Xeon).", "r²SCAN+rVV10 relaxation (10 atoms, 32 k-points, 5 steps): 21 s on 4 vCPUs (Intel Xeon).", "r²SCAN+rVV10 single point with band energies (10 atoms, 32 k-points, bands at 61 k-points): 9 s on 16 vCPUs (Intel Xeon).", "r²SCAN+rVV10 single point with band energies (10 atoms, 32 k-points, bands at 11 k-points): 13 s on 4 vCPUs (Intel Xeon).", "Together these used 8.5 vCPU-minutes."]}}